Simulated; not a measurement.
{"formula": "Ni2In3", "space_group": "P-3m1", "property": "surface energy and work function", "of": {"face": "(1 1 -2 0)", "termination": "Ni2In3, with Ni2In3 at 2.19 Å beneath it as cut"}, "method": {"name": "r²SCAN on a slab", "program": "dft", "known_error": "In our r²SCAN tests, work functions were 0.2 eV too low on average and up to 0.7 (37 faces of 16 crystals), and five elements' mean surface energies within 21% of measurement; compounds' are untested."}, "notes": ["The slab has no spin, so any moment that Ni would take up at the face is left out.", "The surface stress is rough: in our test on one face of a metal, it went from 0.8 to 1.9 N/m with the mesh and the thickness.", "The cut breaks 19.9 Ni–In (2.64 to 2.77 Å), 14.9 In–In (2.97 to 3.15 Å) and 5.0 Ni–Ni (2.94 Å) bonds per nm², for the two new faces together.", "The slab is bare and stoichiometric. A learned potential (PET-OMat) chose its cut and starting positions, from which r²SCAN relaxed it. A reconstruction may have been missed, and no other thickness was tried."], "values": {"surface_energy_J_per_m2": 1.08, "work_function_eV": 4.48, "tensile_surface_stress_averaged_over_directions_N_per_m": 2.0, "outer_atoms_move_out_from_slab_middle_A": {"Ni": -0.14, "In": 0.12}}, "structure": {"cell": {"a": 4.384, "c": 5.286}, "sites": [["Ni", "2d", "1/3", "2/3", 0.1413], ["In", "1a", 0, 0, 0], ["In", "2d", "1/3", "2/3", 0.6466]], "relaxed_in": "r²SCAN", "starting_structure": "a measured one from the Crystallography Open Database", "slab": {"atoms": 30, "thickness_A": 13.2, "surface_cell": {"a": 5.29, "b": 7.59, "gamma": 90.0}}}, "ground_state": {"method": "r²SCAN", "program": "dft", "energy_above_hull_meV_per_atom": 0, "magnetic_order": "none"}, "run_times": {"this_property": ["The learned potential PET-OMat, screening and relaxations of candidate slabs, 3 runs (at most 112 atoms): from 27 s (1 face) to 3.2 min (12 faces) on 16 vCPUs (AMD EPYC), summing to 4.3 min.", "r²SCAN relaxation in a fixed cell, 4 runs (cell with vacuum): from 20 s (15 atoms, 81 k-points, 4 steps) to 4.9 min (40 atoms, 35 k-points, 6 steps) on 16 vCPUs, summing to 11 min.", "r²SCAN single point, 4 runs: from 38 s (20 atoms, 143 k-points, cell with vacuum) to 80 s (40 atoms, 77 k-points, cell with vacuum) on 16 vCPUs (AMD EPYC), summing to 3.7 min.", "r²SCAN single point, 4 runs: from 16 s (5 atoms, 13×13×13 k-mesh) to 94 s (5 atoms, 2,640 k-points) on 4 vCPUs (AMD EPYC), summing to 3.8 min.", "Together these used 5.2 vCPU-hours.", "These runs were for 4 cuts of its faces together."]}}